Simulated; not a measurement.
{"formula": "Cs2NaUOF5", "space_group": "I4mm", "property": "magnetic ground state among collinear orders", "method": {"name": "r²SCAN+U (U = 1 eV on uranium)", "program": "dft", "known_error": "On oxides and halides of Ce and uranium we have tested it on only two measured magnets, which are too few to give its error."}, "notes": ["The moments are spins alone, and a site's is that within a sphere whose radius is about 0.4 of its atom's shortest bond.", "The values with spin–orbit coupling rest on a further run, with no atom moved and the spins started along c. All the others leave it out. A small change in an actinide's spin doesn't show that the coupling matters little.", "The moments on uranium are the spins alone, without the orbital moment, which opposes the spin and is usually as large or larger. The real moments on uranium, and their order, may be quite different, or they may vanish.", "In our tests on UO₂, CeO₂ and CeF₃, the gap in r²SCAN+U was about 1 to 3 eV too narrow (against the measured gaps in Chen and Kaltsoyannis, J. Phys. Chem. C 126, 11426, 2022; Lukens et al., Chemical Science, 2023; and Itoh et al., Journal of Luminescence, 2009).", "With spin–orbit coupling a gap in r²SCAN+U is usually too narrow, so it needn't be nearer the real one than the gap without."], "caution": "Some of these results are doubtful; see the notes after them.", "structure": {"cell": {"a": 6.534, "c": 9.05}, "sites": [["Cs", "4b", 0, 0.5, 0], ["Na", "2a", 0, 0, 0.2371], ["U", "2a", 0, 0, 0.7597], ["O", "2a", 0, 0, 0.9755], ["F", "2a", 0, 0, 0.5102], ["F", "8c", 0.2481, 0.2481, 0.7476]], "relaxed_in": "r²SCAN+U (U = 1 eV on uranium)", "starting_structure": "a calculated one from the Alexandria database"}, "values": {"magnetic_order": "ferromagnetic", "kind_of_order_is_decided_in_this_method": false, "net_moment_μB_per_formula_unit": 2.0, "magnetisation_T": 0.12, "site_moments_μB": {"U": 1.51, "O": -0.07}, "with_spin_orbit": {"sizes_of_spin_moments_μB": {"U": 1.44}, "net_spin_moment_μB_per_formula_unit": 1.93}, "without_it_on_the_same_k_points": {"sizes_of_spin_moments_μB": {"U": 1.51}, "net_spin_moment_μB_per_formula_unit": 2.0}}, "ground_state": {"method": "r²SCAN+U", "program": "dft", "energy_above_hull_meV_per_atom": 43}, "notes_on_the_results": {"notes": ["The lowest orders that were compared lie within 1 meV per magnetic atom of each other, so in this method the crystal would order only below about 10 K, if at all, unless other pairs of spins couple more strongly.", "The magnetic order is undecided, since the lowest states are too close to rank with confidence. One of them has opposed spins and no net moment, and the values are for another.", "This is the lowest state found from seven collinear starts. With the full k-points, and relaxed only where that promised a gain, the best other state, in which the share of U–U pairs that are opposed is all at 6.45 Å, all at 6.48 Å and none at 6.53 Å, lies within 0.1 meV per U of it.", "An order of the f orbitals strains the crystal by up to 0.4% and shifts atoms by up to 0.03 Å, which is averaged out in the structure that is given.", "The electrons with a U may settle in several states, and this is the lowest that a search found in this cell. The orbitals with a U have less symmetry than the starting structure, and the atoms were free to follow. A run that starts from free atoms' orbitals, with high parallel spins, ends instead in another insulating state. That lies 26 meV per atom above the lowest state that a search of the orbitals finds, with both on a starting guess that a learned potential had relaxed and DFT hadn't."]}}